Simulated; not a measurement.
{"formula": "AgPS3", "space_group": "C2/m", "property": "dielectric response", "method": {"name": "r²SCAN perturbation theory, at 0 K", "program": "dft"}, "notes": ["The indices and the reflectance, at normal incidence, hold well below the gap and above the vibrations, and the polarisability is by Clausius and Mossotti's relation. A single permittivity is a mean over directions, and the single index and the reflectance follow from the mean electronic permittivity. The principal indices are listed lowest first, and the birefringence is their spread.", "Tensors have x along a and y in the plane of a and b, and a Born tensor is that of the atom at its site's listed position, with a row for each direction of the field. An element's sites are numbered in the structure's order.", "The listed frequencies are harmonic, at Γ and transverse, with each degenerate set given once. Stability away from Γ wasn't calculated.", "The remaining notes are on the crystal's structure and ground state.", "r²SCAN puts Cu's and Ag's filled d levels too high, so such a compound's gap is typically 0.6 to 1.1 eV too narrow, and can close."], "caution": "Some of these results are doubtful; see the notes after them.", "structure": {"cell": {"a": 11.604, "b": 7.022, "c": 7.064, "beta": 129.31}, "sites": [["Ag", "4g", 0, 0.23, 0], ["P", "4i", 0.1523, 0, 0.5886], ["S", "4h", 0, 0.2215, 0.5], ["S", "4i", 0.2, 0, 0.3601], ["S", "4i", 0.3227, 0, 0.9469]], "relaxed_in": "r²SCAN", "starting_structure": "a measured one from the Crystallography Open Database"}, "values": {"static_permittivity": 8.4, "electronic_permittivity": 5.71, "ionic_permittivity": 2.69, "refractive_index": 2.39, "principal_refractive_indices": [2.242, 2.361, 2.557], "birefringence": 0.315, "reflectance_below_the_gap": 0.168, "electronic_polarisability_Å3_per_formula_unit": 16.2, "static_permittivity_tensor": [[10.5, 0, 0.74], [0, 6.05, 0], [0.74, 0, 8.6]], "electronic_permittivity_tensor": [[6.17, 0, 0.47], [0, 5.03, 0], [0.47, 0, 5.94]], "born_charges_e": [{"site": "Ag", "mean": 1.15, "tensor": [[1.1, 0, -0.02], [0, 1.17, 0], [0.35, 0, 1.19]]}, {"site": "P", "mean": 2.8, "tensor": [[4.12, 0, 0.96], [0, 0.64, 0], [-0.46, 0, 3.65]]}, {"site": "S1", "mean": -1.03, "tensor": [[-1.87, 0, -0.64], [0, -0.49, 0], [-0.28, 0, -0.73]]}, {"site": "S2", "mean": -1.46, "tensor": [[-2.0, 0, 0.76], [0, -0.75, 0], [0.73, 0, -1.62]]}, {"site": "S3", "mean": -1.47, "tensor": [[-1.35, 0, -1.06], [0, -0.57, 0], [-0.34, 0, -2.48]]}], "infrared_active_frequencies_cm-1": [62, 87, 92, 106, 179, 207, 240, 255, 385, 484, 540, 592], "permittivity_that_each_adds": [0.39, 0.54, 0.26, 0.37, 0.02, 0.05, 0.13, 0.03, 0.1, 0.49, 0.01, 0.29], "other_optical_frequencies_cm-1": [35, 50, 64, 85, 142, 148, 189, 201, 234, 255, 295, 372, 418, 575, 603], "highest_polar_longitudinal_frequency_cm-1": 636}, "ground_state": {"method": "r²SCAN", "program": "dft", "energy_above_hull_meV_per_atom": 6, "magnetic_order": "none"}, "notes_on_the_results": {"notes": ["The k-mesh may be coarse for the vibrations. It wasn't refined further, since a small error in their forces would change the static permittivity by under 4%.", "Of the 2.69 that the ions add to the mean permittivity, 0.54 comes from the vibration at 87 cm⁻¹ (kinetic energy 56% S and 36% Ag), 0.49 from that at 484 cm⁻¹ (50% P and 50% S) and 0.39 from that at 62 cm⁻¹ (47% Ag, 42% S and 11% P). The polar vibrations' mean frequency, weighted by what each adds and taken over inverse squares, is 104 cm⁻¹.", "The lowest optical vibration's kinetic energy is 90% Ag, and the highest one's 62% P and 38% S.", "The structure's symmetry forbids piezoelectricity.", "The remaining notes are on the crystal's structure and ground state.", "Its volume ends 5% larger than in the measured structure from which it began, which is beyond the usual error."], "on_the_method": {"known_error": "In our tests against measurements, in r²SCAN, electronic permittivities over 5, in transition metals' compounds, were typically 16% too high (12 crystals), and static ones under 20 in those compounds were 13% off (10, mostly measured at room temperature)."}}, "run_times": {"this_property": ["r²SCAN DFPT Γ-point phonons, permittivity and Born charges with their ground state (10 atoms, 4×4×4 k-mesh, 4×4×4 k-mesh for the density and further k-points of its own for the field's response): 23 s on 16 vCPUs (AMD EPYC)."]}}